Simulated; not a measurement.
{"formula": "Ba2CoPtN", "space_group": "P4/mmm", "property": "altermagnetism and spin splitting", "method": {"name": "r²SCAN", "program": "dft", "known_error": "Its classing of a given order agreed with a second analysis for all 137 antiferromagnets in our tests, so it is as sure as the calculated order and structure."}, "notes": ["The values leave out spin–orbit coupling.", "The remaining notes are on the crystal's structure and ground state.", "r²SCAN can give a metal moments that are too large, or that the real one lacks, and can choose the wrong order."], "caution": "The crystal's structure or ground state is in some doubt; see the notes after the results.", "structure": {"cell": {"a": 5.684, "c": 3.559}, "sites": [["Ba", "2e", 0, 0.5, 0.5], ["Co", "1a", 0, 0, 0], ["Pt", "1c", 0.5, 0.5, 0], ["N", "1b", 0, 0, 0.5]], "relaxed_in": "r²SCAN", "starting_structure": "a calculated one from the Alexandria database"}, "values": {"is_altermagnet": false, "largest_spin_moment_within_a_sphere_μB": 1.4}, "ground_state": {"method": "r²SCAN", "program": "dft", "energy_above_hull_meV_per_atom": 81, "magnetic_order": "antiferromagnetic"}, "notes_on_the_results": {"notes": ["In the calculated order, spins are opposed in all of the Co–Co pairs at 3.56 Å. The real crystal's pattern can be another.", "It isn't an altermagnet, since no symmetry takes one spin's atoms to the other's, though its moments cancel. None of the orders that were searched is one.", "The remaining notes are on the crystal's structure and ground state.", "The ground state's bands, in r²SCAN, touch or overlap only slightly, and that functional can close a real gap."]}}